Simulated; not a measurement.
{"formula": "Ag6GeO4(SO4)", "space_group": "I4_1/amd", "property": "Seebeck coefficient against doping and temperature", "of": {"carriers": "electrons"}, "method": {"name": "Boltzmann equation at a constant relaxation time, on r²SCAN's bands with spin–orbit coupling", "program": "The DFT code and BoltzTraP2 26.3.1", "known_error": "In our tests on six undoped semimetals at 300 K, it had the wrong sign in four, and missed the measured coefficients by 9 to 177 μV/K. In later tests with the DFT code on ScAs and WSi₂, whose bands overlap by over 1 eV, it had the right signs, and missed their small coefficients by up to 7 μV/K. In our tests on 18 doped crystals with gaps under 1 eV in r²SCAN, it missed 76 measured coefficients by 24 μV/K in the median, and nine in ten by under 100."}, "notes": ["BoltzTraP2 interpolated the bands from 41 k-points that symmetry leaves distinct, and misses further points near the edges by about 3 meV.", "The undoped values hang on the gap, and the coefficient above all on the assumption that electrons and holes have the same relaxation time.", "Each mass is that of one parabolic band with as many electrons and the same conductivity or Seebeck coefficient. Those are of the electrons alone, and count the undoped crystal's own among them.", "The values without an axis are for grains of all orientations side by side.", "While one sign of carrier conducts, the coefficient depends on how the relaxation time changes with energy, and not on its length. The second set of values has scattering in proportion to the density of states, which in doped crystals missed measurements by more, nearly always falling short, and sometimes had the wrong sign.", "Doping only moves the Fermi level in the static crystal's bands, which is crude at 10²¹ per cm³. Phonon drag and polarons are left out, and whether the crystal can be so doped or so heated isn't calculated.", "The remaining notes are on the crystal's structure and ground state.", "r²SCAN puts Cu's and Ag's filled d levels too high, so such a compound's gap is typically 0.8 to 1.5 eV too narrow, and can close."], "caution": "Some of these results are doubtful; see the notes after them.", "values": {"net_doping_per_cm3": [1e+18, 1e+19, 1e+20, 1e+21], "seebeck_coefficient_microvolt_per_K": {"300 K": [-49, -75, -82, -24], "600 K": [-58, -67, -108, -44], "900 K": [-79, -83, -107, -59]}, "seebeck_coefficient_with_scattering_by_density_of_states_microvolt_per_K": {"300 K": [-110, -111, -54, -10], "600 K": [-104, -104, -85, -16], "900 K": [-104, -103, -94, -23]}, "seebeck_coefficient_by_axis_microvolt_per_K": {"a": {"300 K": [-16, -48, -83, -19], "600 K": [-28, -39, -98, -37], "900 K": [-52, -56, -88, -52]}, "c": {"300 K": [-108, -122, -81, -29], "600 K": [-110, -114, -122, -51], "900 K": [-126, -128, -136, -67]}}, "conductivity_over_relaxation_time_1e18_per_ohm_m_s": {"300 K": [1.2, 1.3, 4.2, 33], "600 K": [3.2, 3.3, 4.9, 33], "900 K": [5.7, 5.8, 7.0, 31]}, "conductivity_over_relaxation_time_by_axis_1e18_per_ohm_m_s": {"a": {"300 K": [1.2, 1.2, 3.6, 26], "600 K": [3.1, 3.1, 4.4, 26], "900 K": [5.3, 5.4, 6.3, 24]}, "c": {"300 K": [1.3, 1.5, 5.3, 48], "600 K": [3.5, 3.6, 6.0, 46], "900 K": [6.3, 6.5, 8.3, 44]}}, "undoped_seebeck_coefficient_microvolt_per_K": {"300 K": -46, "600 K": -57, "900 K": -79}, "undoped_seebeck_coefficient_with_scattering_by_density_of_states_microvolt_per_K": {"300 K": -110, "600 K": -104, "900 K": -104}, "undoped_seebeck_coefficient_by_axis_microvolt_per_K": {"a": {"300 K": -12, "600 K": -27, "900 K": -51}, "c": {"300 K": -107, "600 K": -109, "900 K": -126}}, "undoped_conductivity_over_relaxation_time_1e18_per_ohm_m_s": {"300 K": 1.2, "600 K": 3.2, "900 K": 5.7}, "undoped_conductivity_over_relaxation_time_by_axis_1e18_per_ohm_m_s": {"a": {"300 K": 1.2, "600 K": 3.1, "900 K": 5.3}, "c": {"300 K": 1.3, "600 K": 3.5, "900 K": 6.3}}, "undoped_carriers_of_each_sign_per_cm3": {"300 K": 2e+19, "600 K": 5.7e+19, "900 K": 1.1e+20}, "fermi_level_above_the_conduction_band_bottom_eV": {"300 K": [0.02, 0.03, 0.11, 0.47], "600 K": [0.04, 0.04, 0.1, 0.46], "900 K": [0.07, 0.07, 0.11, 0.45]}, "conductivity_mass_in_electron_masses": {"300 K": [0.67, 0.67, 0.68, 0.84], "600 K": [0.7, 0.7, 0.72, 0.87], "900 K": [0.75, 0.75, 0.76, 0.91]}, "seebeck_mass_in_electron_masses": {"300 K": [0.68, 0.68, 0.64, 0.79], "600 K": [0.66, 0.66, 0.66, 0.73], "900 K": [0.68, 0.68, 0.69, 0.67]}, "highest_power_factor_over_relaxation_time_1e10_W_per_m_K2_s": {"300 K": 2.9, "600 K": 8.4, "900 K": 15}, "doping_at_that_power_factor_per_cm3": {"300 K": 8e+19, "600 K": 4e+20, "900 K": 5e+20}, "seebeck_coefficient_at_that_power_factor_microvolt_per_K": {"300 K": -90, "600 K": -73, "900 K": -94}, "with_a_coefficient_of_at_least_100_microvolt_per_K": {"highest_power_factor_over_relaxation_time_1e10_W_per_m_K2_s": {"300 K": 2.8, "600 K": 7.7, "900 K": 15}, "doping_at_that_power_factor_per_cm3": {"300 K": 6e+19, "600 K": 2e+20, "900 K": 4e+20}, "seebeck_coefficient_at_that_power_factor_microvolt_per_K": {"300 K": -100, "600 K": -100, "900 K": -100}}, "gap_of_these_bands_eV": 0.01}, "structure": {"origin_choice": 2, "cell": {"a": 6.981, "c": 18.301}, "sites": [["Ag", "8e", 0, 0.25, 0.1077], ["Ag", "16f", 0.2098, 0, 0], ["Ge", "4a", 0, 0.75, 0.125], ["S", "4b", 0, 0.25, 0.375], ["O", "16h", 0, 0.0412, 0.8209], ["O", "16h", 0, 0.0758, 0.4217]], "relaxed_in": "r²SCAN", "starting_structure": "a measured one from the Crystallography Open Database"}, "ground_state": {"method": "r²SCAN", "program": "dft", "energy_above_hull_meV_per_atom": 0, "magnetic_order": "none"}, "notes_on_the_results": {"notes": ["The undoped crystal's own electrons and holes change the coefficient by 10 μV/K or more up to 10¹⁹ per cm³ at 300 K, up to 10²⁰ at 600 K and up to 10²⁰ at 900 K, and the second set's often at heavier doping and lower temperature too. Those values hang on the gap, and on giving electrons and holes the same relaxation time. r²SCAN usually makes a gap too narrow. HSE06 gives these bands a gap of 0.78 eV.", "The bands have next to no gap or overlap, against a gap or overlap of under 0.05 eV without spin–orbit coupling. A narrow gap or an overlap can change much with the method, and these results with it.", "Within 0.3 eV of their bottom, the conduction bands have minima at Γ (one valley).", "If the real crystal has a gap, even HSE06 may leave it too narrow or closed, since the structure was relaxed without one, which can move the bonds that set it.", "The highest power factor is sought among the dopings of 10¹⁷ to 10²¹ per cm³ that give the coefficient the carriers' own sign, and leave the Fermi level within 0.5 eV of the gap. At 300, 600 and 900 K its coefficient is under 100 μV/K in size, so the carriers' own conduction of heat would leave a poor thermoelectric."]}, "run_times": {"this_property": ["r²SCAN+SOC single point with band energies, 2 runs (32 atoms, 147 k-points): 62 s (bands at 18 k-points) and 1.7 min (bands at 47 k-points) on 16 vCPUs (AMD EPYC).", "BoltzTraP2, band interpolation and Boltzmann transport (32 atoms, 9 bands, 41 irreducible k-points): 4 s on 4 vCPUs (AMD EPYC).", "BoltzTraP2, band interpolation and search for valleys (32 atoms, 9 bands, 41 irreducible k-points): 2 s on 4 vCPUs (AMD EPYC).", "Together these used 45 vCPU-minutes."]}}